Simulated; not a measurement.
{"formula": "Na5SrTaP4", "space_group": "Cc", "property": "band gap", "method": {"name": "HSE06, without phonons or spin–orbit coupling, but for the values that name the coupling", "program": "dft", "known_error": "In our tests on 150 semiconductors to which it gave 1 to 4 eV, HSE06 missed the measured gap by 0.3 eV on average, and was up to about 1 eV too narrow in ionic ones."}, "notes": ["HSE06's band edges were sought on its k-mesh, at points where the ground state's bands lie at or near their edges, and where its own levels pointed to a narrower gap. So a place that symmetry doesn't fix is usually taken from those bands, and is only rough.", "The change that spin–orbit coupling makes to the gap is from HSE06 made self-consistent with it.", "Coordinates of k are in the reciprocal axes of the conventional cell."], "structure": {"cell": {"a": 9.302, "b": 16.073, "c": 7.355, "beta": 90.25}, "sites": [["Na", "4a", 0, 0.0329, 0], ["Na", "4a", 0.0118, 0.3608, 0.3367], ["Na", "4a", 0.2286, 0.4312, 0.8167], ["Na", "4a", 0.2874, 0.0708, 0.3452], ["Na", "4a", 0.3035, 0.2682, 0.5015], ["Sr", "4a", 0.2082, 0.2351, 0.0067], ["Ta", "4a", 0.009, 0.1647, 0.6126], ["P", "4a", 0.0038, 0.1685, 0.2885], ["P", "4a", 0.0042, 0.3068, 0.7177], ["P", "4a", 0.2182, 0.0962, 0.723], ["P", "4a", 0.2939, 0.4028, 0.2091]], "relaxed_in": "r²SCAN", "starting_structure": "a calculated one from the Materials Project"}, "values": {"band_gap_eV": 1.98, "gap_type": "indirect", "valence_top_at": "near k = (0.24, 0.28, 0.43)", "conduction_bottom_at": "Γ", "least_direct_gap_eV": 2.17, "least_direct_gap_at": "Γ", "band_gap_with_spin_orbit_eV": 1.98, "least_direct_gap_with_spin_orbit_eV": 2.17}, "ground_state": {"method": "r²SCAN", "program": "dft", "energy_above_hull_meV_per_atom": 0, "band_gap_eV": 1.65, "band_gap_with_spin_orbit_eV": 1.64, "magnetic_order": "none"}, "run_times": {"this_property": ["HSE06 single point with band energies (22 atoms, 3×3×3 k-mesh, bands at 8 k-points): 53 s on 32 vCPUs (AMD EPYC).", "HSE06 single point with band energies (22 atoms, 6 k-points, bands at 1 k-point): 19 s on 16 vCPUs (Intel Xeon).", "HSE06+SOC single point with band energies (22 atoms, 6 k-points, bands at 1 k-point): 66 s on 32 vCPUs (AMD EPYC).", "Together these used 69 vCPU-minutes."]}}